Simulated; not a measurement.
{"formula": "AgVP2O7", "space_group": "P2_1/c", "property": "magnetic ground state among collinear orders", "method": {"name": "r²SCAN+U (U = 1 eV on V)", "program": "dft", "known_error": "On oxides and halides with a U in our tests, it told rightly whether a magnet has a net moment or is an antiferromagnet in 158 of 184, missed measured ordered moments by 0.3 μB on average, and gave an order to 10 of 11 that really have none. Its competing phases and elements may have used one too. Put on one zero, their energies agreed within 0.13 meV per atom in nine of ten, but about one magnetic run in fifty ended in another state."}, "notes": ["The moments are spins alone, and a site's is that within a sphere whose radius is about 0.4 of its atom's shortest bond.", "In our tests on oxides, the gap in r²SCAN with a U missed measured ones by 0.5 eV on average, and was about as often too wide as too narrow."], "caution": "Some of these results are doubtful; see the notes after them.", "values": {"magnetic_order": "ferromagnetic", "kind_of_order_is_decided_in_this_method": true, "net_moment_μB_per_formula_unit": 2.0, "magnetisation_T": 0.18, "site_moments_μB": {"V": 1.55}, "list_of_orders": [{"order": "parallel spins", "energy_meV_per_magnetic_atom": 0}, {"order": "spins opposed in none of the V–V pairs at 4.76 Å, none at 4.91 Å and half at 5.34 Å", "energy_meV_per_magnetic_atom": 0.7}, {"order": "spins opposed in all of the V–V pairs at 4.76 Å, none at 4.91 Å and all at 5.34 Å", "energy_meV_per_magnetic_atom": 0.9}, {"order": "spins opposed in all of the V–V pairs at 4.76 Å, all at 4.91 Å and none at 5.34 Å", "energy_meV_per_magnetic_atom": 1.0}]}, "structure": {"cell": {"a": 7.354, "b": 8.051, "c": 9.603, "beta": 111.98}, "sites": [["Ag", "4e", 0.203, 0.0281, 0.1855], ["V", "4e", 0.2386, 0.0071, 0.7491], ["P", "4e", 0.1747, 0.7077, 0.953], ["P", "4e", 0.4245, 0.2455, 0.0431], ["O", "4e", 0.0346, 0.586, 0.8441], ["O", "4e", 0.1396, 0.6121, 0.4003], ["O", "4e", 0.1873, 0.693, 0.1141], ["O", "4e", 0.318, 0.2047, 0.8778], ["O", "4e", 0.3087, 0.1366, 0.5974], ["O", "4e", 0.3807, 0.6543, 0.9443], ["O", "4e", 0.4913, 0.0898, 0.1416]], "relaxed_in": "r²SCAN+U (U = 1 eV on V)", "starting_structure": "a calculated one from the Materials Project"}, "ground_state": {"method": "r²SCAN+U", "program": "dft", "energy_above_hull_meV_per_atom": 0}, "notes_on_the_results": {"notes": ["By their coarse meshes of k-points, the list's energies can be several meV off.", "This is the lowest state found from 15 collinear starts. The list's distances and energies, per V, are from rougher runs with fewer k-points, on the structure relaxed from parallel spins. With the full k-points, and relaxed only where that promised a gain, the best other state lies 0.7 meV per V higher. The list leaves out further states, from +1.0 up.", "The electrons with a U may settle in several states, and this is the lowest that a search found in this cell."]}}